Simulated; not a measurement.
{"series": "Sharp joins with Ta(110)", "what_changes": "the other conductor, and with it the match of the lattices", "about": "These values are gathered from the members' own records, and the series may have further members that aren't given here. A pair of members is compared in the methods that have both. The methods disagree on it if two put it in opposite orders, each by more than any stated margin, and it's otherwise too close to tell if one is within that margin. Signs are counted likewise. A percentage is null where the mean size is within the margin. Agreement between methods doesn't show that they're right.", "quantities": [{"quantity": "the specific resistance at 300 K, in fΩ m²", "methods_and_checks": [{"for": ["Cu(111)", "Al(111)", "Al-terminated CuAl2(110)", "Al3Sc(111)", "C54 TiSi2(001)", "Ir(111)", "Mo(110)", "MoSi2(110)", "NiAl(110)", "NiSi(010)", "Rh(111)", "Ru(0001)", "Si-terminated CoSi2(111)", "W(110)"], "about": "Landauer transmission at zero bias between perfect leads, by plane-wave DFT, with every method on one structure. The value is 1/G − (1/G₁ + 1/G₂)/2, where G₁ and G₂ are the ballistic conductances of the two leads alone. This method missed its lab check. On sharp joins of 27 pairs of elemental metals, the main method differed from the resistances measured in cold, mostly sputtered multilayers by a factor of 1.8 on average, with 16 too high, and several off by over threefold. A magnet counted by a quarter of the sum of its two spins' resistances. Without the 4 pairs that mix most in those samples the mean factor was 1.6. Where two pairs' measurements differ by over 75%, it ordered them rightly 83% of the time. Through a layer of h-BN it was many orders of magnitude under the one measurement, whose transferred sheet may not have been in clean contact. We found no usable measurement for a conducting liner, a residue or a compound's join."}, {"for": ["Co(0001)"], "about": "Landauer transmission at zero bias between perfect leads, by plane-wave DFT, with every method on one structure. The value is 1/G − (1/G₁ + 1/G₂)/2, where G₁ and G₂ are the ballistic conductances of the two leads alone. In a magnet each spin's resistance is found alone, and the two are combined in parallel. This method missed its lab check. On sharp joins of 27 pairs of elemental metals, the main method differed from the resistances measured in cold, mostly sputtered multilayers by a factor of 1.8 on average, with 16 too high, and several off by over threefold. A magnet counted by a quarter of the sum of its two spins' resistances. Without the 4 pairs that mix most in those samples the mean factor was 1.6. Where two pairs' measurements differ by over 75%, it ordered them rightly 83% of the time. Through a layer of h-BN it was many orders of magnitude under the one measurement, whose transferred sheet may not have been in clean contact. We found no usable measurement for a conducting liner, a residue or a compound's join."}], "members": [{"member": "Cu(111)", "note": "10:14 cells of Ta:Cu, with their closest rows 9° apart and strains of up to 1.6%. Other forms, in r²SCAN: 0.885 (0.01 J/m² higher).", "r²SCAN": 0.887, "PBEsol": 0.807, "LAK": 1.02, "PBEsol+SOC": 0.823}, {"member": "Al(111)", "note": "5:6 cells of Ta:Al, with their closest rows 19° apart and strains of up to 2.3%.", "r²SCAN": 1.12, "PBEsol": 0.995, "LAK": 1.22, "PBEsol+SOC": 1.01}, {"member": "Al-terminated CuAl2(110)", "note": "10:4 cells of Ta:CuAl2, with their closest rows 3° apart and strains of up to 1.4%. The given form has 9 atoms added to the upper CuAl2's perfect face. That takes diffusion, so a real interface needn't reach it. In LAK: a crystal's potential in the slab strays from its bulk's by over 0.15 eV somewhere, so the slab may be too short. Other forms, in r²SCAN: 1.51 (0.01 J/m² higher).", "r²SCAN": 1.79, "PBEsol": 1.65, "LAK": 1.97, "PBEsol+SOC": 1.66}, {"member": "Al3Sc(111)", "note": "23:6 cells of Ta:Al3Sc, with their closest rows 9° apart and strains of up to 1.9%. Other forms, in r²SCAN: 1.44 (0.00 J/m² higher).", "r²SCAN": 1.44, "PBEsol": 1.39, "LAK": 1.49, "PBEsol+SOC": 1.4}, {"member": "C54 TiSi2(001)", "note": "10:4 cells of Ta:TiSi2, with their closest rows 4° apart and strains of up to 0.9%.", "r²SCAN": 1.59, "PBEsol": 1.56, "LAK": 1.6, "PBEsol+SOC": 1.57}, {"member": "Co(0001)"}, {"member": "Ir(111)", "note": "5:6 cells of Ta:Ir, with their closest rows 19° apart and strains of up to 0.6%.", "r²SCAN": 0.793, "PBEsol": 0.746, "LAK": 0.846, "PBEsol+SOC": 0.784}, {"member": "Mo(110)", "note": "4:4 cells of Ta:Mo, with their closest rows 0° apart and strains of up to 2.4%.", "r²SCAN": 0.685, "PBEsol": 0.666, "LAK": 0.717, "PBEsol+SOC": 0.677}, {"member": "MoSi2(110)", "note": "7:3 cells of Ta:MoSi2, with their closest rows 6° apart and strains of up to 1.6%. In r²SCAN, PBEsol, LAK and PBEsol+SOC: a crystal has few channels. ", "r²SCAN": 8.16, "PBEsol": 7.74, "LAK": 9.24, "PBEsol+SOC": 7.79}, {"member": "NiAl(110)", "note": "6:4 cells of Ta:NiAl, with their closest rows 16° apart and strains of up to 0.0%.", "r²SCAN": 1.1, "PBEsol": 1.03, "LAK": 1.2, "PBEsol+SOC": 1.05}, {"member": "NiSi(010)", "note": "11:3 cells of Ta:NiSi, with their closest rows 7° apart and strains of up to 0.8%. Other forms, in r²SCAN: 2.15 (0.01 J/m² higher).", "r²SCAN": 2.14, "PBEsol": 2.01, "LAK": 2.26, "PBEsol+SOC": 2.03}, {"member": "Rh(111)", "note": "9:11 cells of Ta:Rh, with their closest rows 5° apart and strains of up to 0.3%.", "r²SCAN": 0.855, "PBEsol": 0.789, "LAK": 0.942, "PBEsol+SOC": 0.805}, {"member": "Ru(0001)", "note": "9:11 cells of Ta:Ru, with their closest rows 5° apart and strains of up to 0.1%.", "r²SCAN": 0.757, "PBEsol": 0.729, "LAK": 0.804, "PBEsol+SOC": 0.739}, {"member": "Si-terminated CoSi2(111)", "note": "8:5 cells of Ta:CoSi2, with their closest rows 25° apart and strains of up to 0.8%.", "r²SCAN": 1.4, "PBEsol": 1.35, "LAK": 1.45, "PBEsol+SOC": 1.36}, {"member": "W(110)", "note": "4:4 cells of Ta:W, with their closest rows 0° apart and strains of up to 2.1%.", "r²SCAN": 1.12, "PBEsol": 1.03, "LAK": 1.39, "PBEsol+SOC": 1.18}]}, {"quantity": "the work of adhesion (the least, where several interfaces were parted), in J/m²", "methods_and_checks": ["Plane-wave DFT, at 0 K, with the other methods as single points. Works of adhesion missed our lab check, on 12 similar pairs, nearly all with Cu. Clean cells at 0 K differed from the measurements, most of which were made hot, by 99% of their size on average (10 too high)."], "members": [{"member": "Cu(111)", "note": "10:14 cells of Ta:Cu, with their closest rows 9° apart and strains of up to 1.6%.", "r²SCAN": 3.51, "PBEsol": 3.65, "RPBE": 2.79}, {"member": "Al(111)", "note": "5:6 cells of Ta:Al, with their closest rows 19° apart and strains of up to 2.3%.", "r²SCAN": 3.49, "PBEsol": 3.55, "RPBE": 2.98}, {"member": "Al-terminated CuAl2(110)", "note": "10:4 cells of Ta:CuAl2, with their closest rows 3° apart and strains of up to 1.4%. The given form has 9 atoms added to the upper CuAl2's perfect face. That takes diffusion, so a real interface needn't reach it. ", "r²SCAN": 3.54, "PBEsol": 3.6, "RPBE": 2.92}, {"member": "Al3Sc(111)", "note": "23:6 cells of Ta:Al3Sc, with their closest rows 9° apart and strains of up to 1.9%.", "r²SCAN": 3.23, "PBEsol": 3.3, "RPBE": 2.72}, {"member": "C54 TiSi2(001)", "note": "10:4 cells of Ta:TiSi2, with their closest rows 4° apart and strains of up to 0.9%.", "r²SCAN": 4.23, "PBEsol": 4.34, "RPBE": 3.63}, {"member": "Co(0001)"}, {"member": "Ir(111)", "note": "5:6 cells of Ta:Ir, with their closest rows 19° apart and strains of up to 0.6%.", "r²SCAN": 5.71, "PBEsol": 5.75, "RPBE": 4.86}, {"member": "Mo(110)", "note": "4:4 cells of Ta:Mo, with their closest rows 0° apart and strains of up to 2.4%.", "r²SCAN": 6.04, "PBEsol": 6.17, "RPBE": 5.28}, {"member": "MoSi2(110)", "note": "7:3 cells of Ta:MoSi2, with their closest rows 6° apart and strains of up to 1.6%.", "r²SCAN": 4.42, "PBEsol": 4.57, "RPBE": 3.84}, {"member": "NiAl(110)", "note": "6:4 cells of Ta:NiAl, with their closest rows 16° apart and strains of up to 0.0%.", "r²SCAN": 3.87, "PBEsol": 3.91, "RPBE": 3.24}, {"member": "NiSi(010)", "note": "11:3 cells of Ta:NiSi, with their closest rows 7° apart and strains of up to 0.8%.", "r²SCAN": 4.14, "PBEsol": 4.23, "RPBE": 3.46}, {"member": "Rh(111)", "note": "9:11 cells of Ta:Rh, with their closest rows 5° apart and strains of up to 0.3%.", "r²SCAN": 5.59, "PBEsol": 5.72, "RPBE": 4.77}, {"member": "Ru(0001)", "note": "9:11 cells of Ta:Ru, with their closest rows 5° apart and strains of up to 0.1%.", "r²SCAN": 5.36, "PBEsol": 5.49, "RPBE": 4.59}, {"member": "Si-terminated CoSi2(111)", "note": "8:5 cells of Ta:CoSi2, with their closest rows 25° apart and strains of up to 0.8%.", "r²SCAN": 3.83, "PBEsol": 3.91, "RPBE": 3.21}, {"member": "W(110)", "note": "4:4 cells of Ta:W, with their closest rows 0° apart and strains of up to 2.1%.", "r²SCAN": 6.51, "PBEsol": 6.59, "RPBE": 5.71}]}]}